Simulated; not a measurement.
{"formula": "BaO", "space_group": "P6_3/mmc", "property": "point defect", "of": {"defect": "Ba vacancy"}, "method": {"name": "HSE06 supercell at one k-point, with the atoms held where r²SCAN left them after a search in PBEsol, and corrected for its size", "program": "VASP 6.6.1, with our DFT code for the band gap and the permittivities, and pydefect 0.10.1 for the correction", "known_error": "This sort of defect wasn't checked systematically, but donors' levels deeper than 0.1 eV were 0.3 eV from measured ones on average, and anion vacancies' 0.5 eV; it binds localised holes less deeply than our study in r²SCAN, by up to 2 eV in the widest gaps."}, "notes": ["Charges from +2 to −2 were calculated, in a supercell of 48 atoms whose images lie 10.1 Å apart. There, at one mean-value k-point, away from Γ, VASP relaxed 16 defect structures with PBEsol, and then, with r²SCAN, the best at each charge that the defect held. A relaxation stops, often at its first step in the second functional, once it is predicted to gain under 4 meV more in the first or 8 meV in the second, and that gain is counted. One that runs out of steps may have up to 50 meV left. The size correction (after Kumagai and Oba) uses a static permittivity of 16 to 38 by axis.", "At a charge of 0 or above, the vacancy's holes can bond the anions around it in many ways. So further starting structures brought those anions together, or moved one towards the empty site. The most promising new structures, if any, were also relaxed in r²SCAN, and count where it finds them clearly lower. A still lower one isn't ruled out.", "Only the nearest neighbours are listed, so longer bonds may be left out.", "The remaining notes are on the crystal's structure and ground state.", "A real form can lie above another if it is made at high pressure or temperature. DFT can also misrank two forms, as r²SCAN puts rutile above anatase, and hcp Co above bcc.", "The gap in r²SCAN is typically 20 to 30% too narrow, by our tests."], "caution": "Some of these results are doubtful; see the notes after them.", "structure": {"cell": {"a": 3.787, "c": 6.616}, "sites": [["Ba", "2c", "1/3", "2/3", 0.25], ["O", "2a", 0, 0, 0]], "relaxed_in": "r²SCAN", "starting_structure": "a calculated one from the Materials Project"}, "values": {"host_band_gap_eV": 3.81, "stable_charges": [0, -2], "transition_levels": [{"charges": "0/-2", "above_valence_band_eV": 0.59, "below_conduction_band_eV": 3.21}]}, "ground_state": {"method": "r²SCAN", "program": "our DFT code", "energy_above_hull_meV_per_atom": 15, "magnetic_order": "none"}, "notes_on_the_results": {"notes": ["VASP then ran HSE06 on three of the defect's structures and on the perfect cell, with the atoms held. Those are the states that were stable in r²SCAN or might become so, and the hybrid hasn't tested any other charge. The valence-band top is the perfect cell's highest level, moved by r²SCAN's step from its k-point to the true top, and the gap of 3.8 eV is HSE06's by our DFT code.", "As the Fermi level rises through the gap, the defect's charge goes from 0 to −2. (0/−2) lies 0.59 eV above the valence-band top and 3.21 eV below the conduction-band bottom. It takes more than one electron at once (negative U), and there the charge −1 lies 0.13 eV higher. No positive state was found to be stable in the gap.", "Counting from the valence-band top, the study from r²SCAN's energies, in the same gap, has (0/−1) unsettled at 0.27 eV; (−1/−2) at 0.72 eV. That study's energy at a charge of −1 isn't plain r²SCAN's, whose self-interaction tends to spread a carrier. The trapped hole's energy is taken from its orbital, as calculated in the same structure without that carrier.", "At a charge of −2, its 6 nearest O (at first 2.74 Å away) move about 0.2 Å outwards. At a charge of 0, one O atom nearby moves 1.0 Å, and then has 1 O at 1.54 Å, while one other O atom moves 0.8 Å.", "With self-interaction taken out, the study in r²SCAN traps a hole 0.72 eV from the valence-band top, at a charge of −1. Methods can differ by half an eV or more on such a carrier, even on one structure.", "HSE06 often makes so wide a gap too narrow, by a few tenths of an eV or, in the widest, by over 2 eV, so levels may lie further from one edge or both than is given, and one just inside the true gap may be missed.", "The remaining notes are on the crystal's structure and ground state.", "The crystal lies 15 meV per atom above another structure of this formula, a measured one (COD 9008599) in space group Fm-3m."]}, "run_times": {"this_property": ["Our DFT code, r²SCAN single point (4 atoms, 144 k-points): 4 s on 4 vCPUs (Intel Xeon).", "Our DFT code, HSE06 single point with band energies (4 atoms, 144 k-points, bands at 1 k-point): 7 s on 16 vCPUs (AMD EPYC).", "Our DFT code, r²SCAN single point with band energies (4 atoms, 320 k-points, bands at 4 k-points): 7 s on 4 vCPUs (Intel Xeon Platinum 8259CL).", "Our DFT code, r²SCAN DFPT Γ-point phonons, permittivity and Born charges with their ground state (4 atoms, 196 k-points, further k-points of its own for the field's response): 15 s on 4 vCPUs (Intel Xeon 6975P-C).", "pydefect, finite-size charge corrections, 17 runs: 2 to 7 s each on 4 vCPUs, summing to 51 s.", "Its runs, timed or not, include those on the perfect crystal, and the semilocal search for the defect's structures."]}}